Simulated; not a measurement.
{"series": "HfO2 with 2 X on cation sites and 2 H on anion sites, in a cell of 32 formula units, stress-free", "what_changes": "the element X", "about": "These values are gathered from the members' own records, and the series may have further members that aren't given here. A pair of members is compared in the methods that have both. The methods disagree on it if two put it in opposite orders, each by more than any stated margin, and it's otherwise too close to tell if one is within that margin. Signs are counted likewise. A percentage is null where the mean size is within the margin. Agreement between methods doesn't show that they're right.", "quantities": [{"quantity": "the monoclinic (P2₁/c) phase's energy over the polar phase's, in meV per formula unit", "methods_and_checks": ["DFT, from structures that the learned potential PET-MAD proposed. Each semilocal functional has its own relaxations, and any other method is a single point on those of r²SCAN+rVV10. The nearest checks against measurements follow, for r²SCAN+rVV10. The tetragonal phase's energy over the monoclinic's at 0 K, against the heats of that change in hot HfO2 and ZrO2: 28% too high on 2 values (mark 30%); the change is 98% off. This missed our marks. Whether the dopants with which one lab found a high remanent polarisation (Y, La, Sr, Ba, Nd, Sm and Er) favour polar over monoclinic HfO2, at 6.25%, more than those with a low one (Al, Ga, In, Mg, Co and Ni): 42 of 42 pairs go the right way. This met our marks. The order within either group wasn't tested. Which way HfO2's phases move with more Y, Sr, Ba, Mg or Ce, against experiment: 5 of 6 go the right way. This met our marks. The wrong one is Mg's."], "members": [{"member": "Al", "r²SCAN+rVV10": -31.5, "r²SCAN": -49.0, "PBEsol": -48.6, "LDA": -38.4, "HSE06": -60.3}, {"member": "Sc", "r²SCAN+rVV10": -49.4, "r²SCAN": -66.4, "PBEsol": -64.8, "LDA": -54.2, "HSE06": -74.6}, {"member": "Y", "r²SCAN+rVV10": -36.1, "r²SCAN": -53.5, "PBEsol": -52.7, "LDA": -41.3, "HSE06": -63.1}, {"member": "La", "r²SCAN+rVV10": -15.1, "r²SCAN": -31.3, "PBEsol": -30.8, "LDA": -18.8, "HSE06": -39.7}], "agreement": {"margin": 2.0, "all methods": {"on_each_member's_sign": {"agree": 4, "disagree": 0}, "on_each_pair's_order": {"agree": 6, "disagree": 0}}, "r²SCAN against r²SCAN+rVV10": {"on_each_member's_sign": {"agree": 4, "disagree": 0}, "on_each_pair's_order": {"agree": 6, "disagree": 0}, "mean_difference": -17.0, "mean_absolute_difference_as_percent_of_the_mean_size": 51.6, "mean_absolute_difference_in_changes_between_members_as_percent_of_their_mean_size": 4.0}, "PBEsol against r²SCAN+rVV10": {"on_each_member's_sign": {"agree": 4, "disagree": 0}, "on_each_pair's_order": {"agree": 6, "disagree": 0}, "mean_difference": -16.2, "mean_absolute_difference_as_percent_of_the_mean_size": 49.1, "mean_absolute_difference_in_changes_between_members_as_percent_of_their_mean_size": 5.6}, "LDA against r²SCAN+rVV10": {"on_each_member's_sign": {"agree": 4, "disagree": 0}, "on_each_pair's_order": {"agree": 6, "disagree": 0}, "mean_difference": -5.15, "mean_absolute_difference_as_percent_of_the_mean_size": 15.6, "mean_absolute_difference_in_changes_between_members_as_percent_of_their_mean_size": 9.3}, "HSE06 against r²SCAN+rVV10": {"on_each_member's_sign": {"agree": 4, "disagree": 0}, "on_each_pair's_order": {"agree": 6, "disagree": 0}, "mean_difference": -26.4, "mean_absolute_difference_as_percent_of_the_mean_size": 79.9, "mean_absolute_difference_in_changes_between_members_as_percent_of_their_mean_size": 13.4}}}, {"quantity": "the tetragonal (P4₂/nmc) phase's energy over the polar phase's, in meV per formula unit", "methods_and_checks": ["DFT, from structures that the learned potential PET-MAD proposed. Each semilocal functional has its own relaxations, and any other method is a single point on those of r²SCAN+rVV10. The nearest checks against measurements follow, for r²SCAN+rVV10. The tetragonal phase's energy over the monoclinic's at 0 K, against the heats of that change in hot HfO2 and ZrO2: 28% too high on 2 values (mark 30%); the change is 98% off. This missed our marks. Whether the dopants with which one lab found a high remanent polarisation (Y, La, Sr, Ba, Nd, Sm and Er) favour polar over monoclinic HfO2, at 6.25%, more than those with a low one (Al, Ga, In, Mg, Co and Ni): 42 of 42 pairs go the right way. This met our marks. The order within either group wasn't tested. Which way HfO2's phases move with more Y, Sr, Ba, Mg or Ce, against experiment: 5 of 6 go the right way. This met our marks. The wrong one is Mg's."], "members": [{"member": "Al", "note": "Its own record lists a doubt. Of the Hf and Zr that could have eight bonds in the tetragonal cell, fewer keep them in r²SCAN (47%) than in r²SCAN+rVV10 (77%). So that cell has distorted there, and part of the difference between the functionals is one of structure.", "r²SCAN+rVV10": 45.5, "PBEsol": 42.6, "LDA": 37.4, "HSE06": 39.1}, {"member": "Sc", "r²SCAN+rVV10": 70.0, "r²SCAN": 70.8, "PBEsol": 64.9, "LDA": 58.1, "HSE06": 65.9}, {"member": "Y", "note": "Its own record lists a doubt. In r²SCAN, the tetragonal phase relaxed to a structure nearer to the polar phase.", "r²SCAN+rVV10": 64.4, "PBEsol": 58.5, "LDA": 49.9, "HSE06": 61.2}, {"member": "La", "note": "Its own record lists a doubt. The cell that is listed as tetragonal is so only on average. It has distorted with the cell's own period, and only 67% of the Hf and Zr that could have eight bonds keep them. An undistorted tetragonal phase would lie higher.", "r²SCAN+rVV10": 63.9, "r²SCAN": 64.5, "PBEsol": 55.3, "LDA": 49.5, "HSE06": 57.6}]}, {"quantity": "the polar phase's gap, in eV", "methods_and_checks": ["DFT, from structures that the learned potential PET-MAD proposed. Each semilocal functional has its own relaxations, and any other method is a single point on those of r²SCAN+rVV10. The gap counts a defect's level. The nearest checks against measurements follow. The HSE06 gap, against a film of Hf0.5Zr0.5O2: 6% too high on 1 value (mark 10%). This met our marks."], "members": [{"member": "Al", "r²SCAN+rVV10": 4.69, "r²SCAN": 4.69, "PBEsol": 4.13, "LDA": 4.13, "HSE06": 5.83}, {"member": "Sc", "r²SCAN+rVV10": 4.78, "r²SCAN": 4.79, "PBEsol": 4.23, "LDA": 4.22, "HSE06": 5.93}, {"member": "Y", "r²SCAN+rVV10": 4.82, "r²SCAN": 4.84, "PBEsol": 4.25, "LDA": 4.23, "HSE06": 5.96}, {"member": "La", "r²SCAN+rVV10": 4.67, "r²SCAN": 4.7, "PBEsol": 4.12, "LDA": 4.07, "HSE06": 5.78}], "agreement": {"margin": 0.03, "all methods": {"on_each_member's_sign": {"agree": 4, "disagree": 0}, "on_each_pair's_order": {"agree": 4, "disagree": 0, "too_close_to_tell": 2}}, "r²SCAN against r²SCAN+rVV10": {"on_each_member's_sign": {"agree": 4, "disagree": 0}, "on_each_pair's_order": {"agree": 5, "disagree": 0, "too_close_to_tell": 1}, "mean_difference": 0.015, "mean_absolute_difference_as_percent_of_the_mean_size": 0.3, "mean_absolute_difference_in_changes_between_members_as_percent_of_their_mean_size": 18.5}, "PBEsol against r²SCAN+rVV10": {"on_each_member's_sign": {"agree": 4, "disagree": 0}, "on_each_pair's_order": {"agree": 4, "disagree": 0, "too_close_to_tell": 2}, "mean_difference": -0.558, "mean_absolute_difference_as_percent_of_the_mean_size": 11.8, "mean_absolute_difference_in_changes_between_members_as_percent_of_their_mean_size": 13.0}, "LDA against r²SCAN+rVV10": {"on_each_member's_sign": {"agree": 4, "disagree": 0}, "on_each_pair's_order": {"agree": 4, "disagree": 0, "too_close_to_tell": 2}, "mean_difference": -0.578, "mean_absolute_difference_as_percent_of_the_mean_size": 12.2, "mean_absolute_difference_in_changes_between_members_as_percent_of_their_mean_size": 27.8}, "HSE06 against r²SCAN+rVV10": {"on_each_member's_sign": {"agree": 4, "disagree": 0}, "on_each_pair's_order": {"agree": 4, "disagree": 0, "too_close_to_tell": 2}, "mean_difference": 1.13, "mean_absolute_difference_as_percent_of_the_mean_size": 23.9, "mean_absolute_difference_in_changes_between_members_as_percent_of_their_mean_size": 22.2}}}, {"quantity": "the barrier to uniform reversal by the tetragonal structure, in meV per formula unit", "methods_and_checks": ["DFT, from structures that the learned potential PET-MAD proposed. Each semilocal functional has its own relaxations, and any other method is a single point on those of r²SCAN+rVV10. A barrier is its top over the starting state, so it leaves out the larger climb from any lower structure on the way. Barriers have no measured values. The nearest checks against measurements follow, for r²SCAN+rVV10. The steepest slope of a uniform reversal's energy against its polarisation, on the route where it's least, against the coercive fields along c of (111) HfO2 films with Ce, Y or Zr: 7.7 times as large on 5 values (mark 50%). This missed our marks. Films switch by nuclei and moving walls."], "members": [{"member": "Al", "r²SCAN+rVV10": 72.9, "r²SCAN": 67.7, "PBEsol": 69.3, "LDA": 72.4, "HSE06": 63.3}, {"member": "Sc", "r²SCAN+rVV10": 79.2, "r²SCAN": 79.3, "PBEsol": 73.9, "LDA": 71.8, "HSE06": 74.6}, {"member": "Y", "r²SCAN+rVV10": 78.7, "r²SCAN": 78.6, "PBEsol": 72.7, "LDA": 70.8, "HSE06": 73.2}, {"member": "La", "r²SCAN+rVV10": 86.4, "r²SCAN": 81.4, "PBEsol": 78.4, "LDA": 79.9, "HSE06": 78.0}], "agreement": {"margin": 2.0, "all methods": {"on_each_member's_sign": {"agree": 4, "disagree": 0}, "on_each_pair's_order": {"agree": 3, "disagree": 0, "too_close_to_tell": 3}}, "r²SCAN against r²SCAN+rVV10": {"on_each_member's_sign": {"agree": 4, "disagree": 0}, "on_each_pair's_order": {"agree": 5, "disagree": 0, "too_close_to_tell": 1}, "mean_difference": -2.55, "mean_absolute_difference_as_percent_of_the_mean_size": 3.3, "mean_absolute_difference_in_changes_between_members_as_percent_of_their_mean_size": 50.7}, "PBEsol against r²SCAN+rVV10": {"on_each_member's_sign": {"agree": 4, "disagree": 0}, "on_each_pair's_order": {"agree": 5, "disagree": 0, "too_close_to_tell": 1}, "mean_difference": -5.73, "mean_absolute_difference_as_percent_of_the_mean_size": 7.2, "mean_absolute_difference_in_changes_between_members_as_percent_of_their_mean_size": 33.9}, "LDA against r²SCAN+rVV10": {"on_each_member's_sign": {"agree": 4, "disagree": 0}, "on_each_pair's_order": {"agree": 3, "disagree": 0, "too_close_to_tell": 3}, "mean_difference": -5.58, "mean_absolute_difference_as_percent_of_the_mean_size": 7.0, "mean_absolute_difference_in_changes_between_members_as_percent_of_their_mean_size": 56.3}, "HSE06 against r²SCAN+rVV10": {"on_each_member's_sign": {"agree": 4, "disagree": 0}, "on_each_pair's_order": {"agree": 5, "disagree": 0, "too_close_to_tell": 1}, "mean_difference": -7.03, "mean_absolute_difference_as_percent_of_the_mean_size": 8.9, "mean_absolute_difference_in_changes_between_members_as_percent_of_their_mean_size": 43.7}}}, {"quantity": "the barrier to uniform reversal across the cation planes, in meV per formula unit", "methods_and_checks": ["DFT, from structures that the learned potential PET-MAD proposed. Each semilocal functional has its own relaxations, and any other method is a single point on those of r²SCAN+rVV10. A barrier is its top over the starting state, so it leaves out the larger climb from any lower structure on the way. Barriers have no measured values. The nearest checks against measurements follow, for r²SCAN+rVV10. The steepest slope of a uniform reversal's energy against its polarisation, on the route where it's least, against the coercive fields along c of (111) HfO2 films with Ce, Y or Zr: 7.7 times as large on 5 values (mark 50%). This missed our marks. Films switch by nuclei and moving walls."], "members": [{"member": "Al", "r²SCAN+rVV10": 169.6, "r²SCAN": 184.5, "PBEsol": 165.7, "LDA": 157.6, "HSE06": 198.1}, {"member": "Sc", "note": "Its own record lists a doubt. In LDA the band across the cation planes settled on another way than in r²SCAN+rVV10, so its top (150.8 meV per formula unit) isn't counted as this route's barrier.", "r²SCAN+rVV10": 157.6, "r²SCAN": 169.9, "PBEsol": 159.2, "HSE06": 186.7}, {"member": "Y", "r²SCAN+rVV10": 158.8, "r²SCAN": 171.3, "PBEsol": 160.9, "LDA": 151.1, "HSE06": 188.5}, {"member": "La", "r²SCAN+rVV10": 156.3, "r²SCAN": 166.9, "PBEsol": 156.3, "LDA": 155.0, "HSE06": 181.8}], "agreement": {"margin": 2.0, "all methods": {"on_each_member's_sign": {"agree": 4, "disagree": 0}, "on_each_pair's_order": {"agree": 3, "disagree": 1, "too_close_to_tell": 2}}, "r²SCAN against r²SCAN+rVV10": {"on_each_member's_sign": {"agree": 4, "disagree": 0}, "on_each_pair's_order": {"agree": 4, "disagree": 0, "too_close_to_tell": 2}, "mean_difference": 12.6, "mean_absolute_difference_as_percent_of_the_mean_size": 7.8, "mean_absolute_difference_in_changes_between_members_as_percent_of_their_mean_size": 31.9}, "PBEsol against r²SCAN+rVV10": {"on_each_member's_sign": {"agree": 4, "disagree": 0}, "on_each_pair's_order": {"agree": 4, "disagree": 0, "too_close_to_tell": 2}, "mean_difference": -0.05, "mean_absolute_difference_as_percent_of_the_mean_size": 1.2, "mean_absolute_difference_in_changes_between_members_as_percent_of_their_mean_size": 47.7}, "HSE06 against r²SCAN+rVV10": {"on_each_member's_sign": {"agree": 4, "disagree": 0}, "on_each_pair's_order": {"agree": 4, "disagree": 0, "too_close_to_tell": 2}, "mean_difference": 28.2, "mean_absolute_difference_as_percent_of_the_mean_size": 17.6, "mean_absolute_difference_in_changes_between_members_as_percent_of_their_mean_size": 32.1}, "LDA against r²SCAN+rVV10": {"on_each_member's_sign": {"agree": 3, "disagree": 0}, "on_each_pair's_order": {"agree": 2, "disagree": 1}, "mean_difference": -7.0, "mean_absolute_difference_as_percent_of_the_mean_size": 4.3, "mean_absolute_difference_in_changes_between_members_as_percent_of_their_mean_size": 80.5}}}, {"quantity": "the barrier on the lowest free path found, in meV per formula unit", "methods_and_checks": ["DFT, from structures that the learned potential PET-MAD proposed. Each semilocal functional has its own relaxations, and any other method is a single point on those of r²SCAN+rVV10. A barrier is its top over the starting state, so it leaves out the larger climb from any lower structure on the way. On a free path the rows of atoms needn't reverse in step, so its barrier depends on the cell's size. The main method is r²SCAN+rVV10. The other methods have only the saddle that is highest in the main one. Barriers have no measured values. The nearest checks against measurements follow, for r²SCAN+rVV10. The steepest slope of a uniform reversal's energy against its polarisation, on the route where it's least, against the coercive fields along c of (111) HfO2 films with Ce, Y or Zr: 7.7 times as large on 5 values (mark 50%). This missed our marks. Films switch by nuclei and moving walls."], "members": [{"member": "Al", "r²SCAN+rVV10": 63.5, "r²SCAN": 58.8, "PBEsol": 58.8, "LDA": 60.6, "HSE06": 54.6}, {"member": "Sc", "r²SCAN+rVV10": 49.5, "r²SCAN": 54.1, "PBEsol": 49.3, "LDA": 48.4, "HSE06": 59.6}, {"member": "Y", "r²SCAN+rVV10": 46.9, "r²SCAN": 51.0, "PBEsol": 46.2, "LDA": 45.5, "HSE06": 55.9}, {"member": "La", "r²SCAN+rVV10": 40.1, "r²SCAN": 44.7, "PBEsol": 40.3, "LDA": 38.9, "HSE06": 49.8}], "agreement": {"margin": 2.0, "all methods": {"on_each_member's_sign": {"agree": 4, "disagree": 0}, "on_each_pair's_order": {"agree": 4, "disagree": 1, "too_close_to_tell": 1}}, "r²SCAN against r²SCAN+rVV10": {"on_each_member's_sign": {"agree": 4, "disagree": 0}, "on_each_pair's_order": {"agree": 6, "disagree": 0}, "mean_difference": 2.15, "mean_absolute_difference_as_percent_of_the_mean_size": 9.0, "mean_absolute_difference_in_changes_between_members_as_percent_of_their_mean_size": 39.0}, "PBEsol against r²SCAN+rVV10": {"on_each_member's_sign": {"agree": 4, "disagree": 0}, "on_each_pair's_order": {"agree": 6, "disagree": 0}, "mean_difference": -1.35, "mean_absolute_difference_as_percent_of_the_mean_size": 2.9, "mean_absolute_difference_in_changes_between_members_as_percent_of_their_mean_size": 20.9}, "LDA against r²SCAN+rVV10": {"on_each_member's_sign": {"agree": 4, "disagree": 0}, "on_each_pair's_order": {"agree": 6, "disagree": 0}, "mean_difference": -1.65, "mean_absolute_difference_as_percent_of_the_mean_size": 3.3, "mean_absolute_difference_in_changes_between_members_as_percent_of_their_mean_size": 7.7}, "HSE06 against r²SCAN+rVV10": {"on_each_member's_sign": {"agree": 4, "disagree": 0}, "on_each_pair's_order": {"agree": 4, "disagree": 1, "too_close_to_tell": 1}, "mean_difference": 4.97, "mean_absolute_difference_as_percent_of_the_mean_size": 18.8, "mean_absolute_difference_in_changes_between_members_as_percent_of_their_mean_size": 79.3}}}, {"quantity": "the polarisation that reverses by the tetragonal structure, in μC/cm²", "methods_and_checks": ["DFT, from structures that the learned potential PET-MAD proposed. Each semilocal functional has its own relaxations, and any other method is a single point on those of r²SCAN+rVV10. The nearest checks against measurements follow, for r²SCAN+rVV10. The polarisation by the tetragonal route, against spontaneous ones inferred from Y-doped HfO2 films: 12% off on 3 values (mark 20%). This met our marks. That polarisation, against √3 times the remanent one of (111) HfO2 films with Ce, Y or Zr: 2.1 times as large on 5 values (mark 20%); the changes are 46% off; 2 of 2 go the right way. This missed our marks. A remanent value counts only the part of a film that is polar and switches."], "members": [{"member": "Al", "r²SCAN+rVV10": 49.4, "r²SCAN": 47.1, "PBEsol": 50.1, "LDA": 53.1}, {"member": "Sc", "r²SCAN+rVV10": 51.4, "r²SCAN": 49.9, "PBEsol": 51.9, "LDA": 54.2}, {"member": "Y", "r²SCAN+rVV10": 50.0, "r²SCAN": 48.2, "PBEsol": 50.3, "LDA": 52.6}, {"member": "La", "r²SCAN+rVV10": 48.6, "r²SCAN": 46.7, "PBEsol": 48.8, "LDA": 50.9}], "agreement": {"margin": 0.3, "all methods": {"on_each_member's_sign": {"agree": 4, "disagree": 0}, "on_each_pair's_order": {"agree": 5, "disagree": 1}}, "r²SCAN against r²SCAN+rVV10": {"on_each_member's_sign": {"agree": 4, "disagree": 0}, "on_each_pair's_order": {"agree": 6, "disagree": 0}, "mean_difference": -1.87, "mean_absolute_difference_as_percent_of_the_mean_size": 3.8, "mean_absolute_difference_in_changes_between_members_as_percent_of_their_mean_size": 27.8}, "PBEsol against r²SCAN+rVV10": {"on_each_member's_sign": {"agree": 4, "disagree": 0}, "on_each_pair's_order": {"agree": 5, "disagree": 0, "too_close_to_tell": 1}, "mean_difference": 0.425, "mean_absolute_difference_as_percent_of_the_mean_size": 0.9, "mean_absolute_difference_in_changes_between_members_as_percent_of_their_mean_size": 18.9}, "LDA against r²SCAN+rVV10": {"on_each_member's_sign": {"agree": 4, "disagree": 0}, "on_each_pair's_order": {"agree": 5, "disagree": 1}, "mean_difference": 2.85, "mean_absolute_difference_as_percent_of_the_mean_size": 5.7, "mean_absolute_difference_in_changes_between_members_as_percent_of_their_mean_size": 48.9}}}, {"quantity": "the polarisation that reverses across the cation planes, in μC/cm²", "methods_and_checks": ["DFT, from structures that the learned potential PET-MAD proposed. Each semilocal functional has its own relaxations, and any other method is a single point on those of r²SCAN+rVV10. The nearest checks against measurements follow, for r²SCAN+rVV10. The polarisation by the tetragonal route, against spontaneous ones inferred from Y-doped HfO2 films: 12% off on 3 values (mark 20%). This met our marks. That polarisation, against √3 times the remanent one of (111) HfO2 films with Ce, Y or Zr: 2.1 times as large on 5 values (mark 20%); the changes are 46% off; 2 of 2 go the right way. This missed our marks. A remanent value counts only the part of a film that is polar and switches."], "members": [{"member": "Al", "r²SCAN+rVV10": 73.9, "r²SCAN": 76.0, "PBEsol": 73.3, "LDA": 72.2}, {"member": "Sc", "r²SCAN+rVV10": 66.8, "r²SCAN": 67.9, "PBEsol": 66.5, "LDA": 66.2}, {"member": "Y", "r²SCAN+rVV10": 66.8, "r²SCAN": 68.0, "PBEsol": 66.6, "LDA": 66.4}, {"member": "La", "r²SCAN+rVV10": 66.4, "r²SCAN": 67.8, "PBEsol": 66.6, "LDA": 66.2}], "agreement": {"margin": 0.3, "all methods": {"on_each_member's_sign": {"agree": 4, "disagree": 0}, "on_each_pair's_order": {"agree": 3, "disagree": 0, "too_close_to_tell": 3}}, "r²SCAN against r²SCAN+rVV10": {"on_each_member's_sign": {"agree": 4, "disagree": 0}, "on_each_pair's_order": {"agree": 3, "disagree": 0, "too_close_to_tell": 3}, "mean_difference": 1.45, "mean_absolute_difference_as_percent_of_the_mean_size": 2.1, "mean_absolute_difference_in_changes_between_members_as_percent_of_their_mean_size": 14.2}, "PBEsol against r²SCAN+rVV10": {"on_each_member's_sign": {"agree": 4, "disagree": 0}, "on_each_pair's_order": {"agree": 3, "disagree": 0, "too_close_to_tell": 3}, "mean_difference": -0.225, "mean_absolute_difference_as_percent_of_the_mean_size": 0.5, "mean_absolute_difference_in_changes_between_members_as_percent_of_their_mean_size": 11.1}, "LDA against r²SCAN+rVV10": {"on_each_member's_sign": {"agree": 4, "disagree": 0}, "on_each_pair's_order": {"agree": 3, "disagree": 0, "too_close_to_tell": 3}, "mean_difference": -0.725, "mean_absolute_difference_as_percent_of_the_mean_size": 1.1, "mean_absolute_difference_in_changes_between_members_as_percent_of_their_mean_size": 20.9}}}]}